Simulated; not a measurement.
{"formula": "Ba2AgAl3", "space_group": "Cm", "property": "relaxed structure and formation energy", "method": {"name": "r²SCAN", "program": "dft", "known_error": "On alloys and other crystals with few anions or none in our tests, it missed measured formation enthalpies by 0.05 eV per atom and volumes by 1.5% on average. Its competing phases and elements may have used any of our builds. Put on one zero, their energies agreed within 0.13 meV per atom in nine of ten, but about one magnetic run in fifty ended in another state."}, "notes": ["The hull is built from a list of measured and predicted phases of these elements, in the same method. Most of those were relaxed by a learned potential and then loosely by DFT, which in a few left the potential's cell as it was.", "In our tests the cohesive energies of 22 transition metals missed by 0.4 eV per atom on average, and a compound carries its elements' errors in proportion.", "The states at the Fermi level are averaged over about 0.1 eV.", "A label such as Ba1 counts that element's sites, in the structure's order.", "The formation energy is relative to bcc Ba, fcc Ag and fcc Al.", "Our list of phases has no other structure of this formula, so none was compared."], "caution": "Some of these results are doubtful; see the notes after them.", "structure": {"cell": {"a": 11.986, "b": 4.542, "c": 8.205, "beta": 128.13}, "sites": [["Ba", "2a", 0, 0, 0], ["Ba", "2a", 0.1243, 0, 0.6773], ["Ag", "2a", 0.3363, 0, 0.4795], ["Al", "2a", 0.4262, 0, 0.2532], ["Al", "2a", 0.7088, 0, 0.4307], ["Al", "2a", 0.7824, 0, 0.1723]], "relaxed_in": "r²SCAN", "before_relaxation": {"source": "a guess, made by putting other elements into a known structure and scaling its cell", "space_group": "Cm", "cell": {"a": 11.578, "b": 4.91, "c": 8.131, "beta": 132.96}, "sites": [["Ba", "2a", 0, 0, 0], ["Ba", "2a", 0.1016, 0, 0.607], ["Ag", "2a", 0.3863, 0, 0.5811], ["Al", "2a", 0.3898, 0, 0.2028], ["Al", "2a", 0.7136, 0, 0.3974], ["Al", "2a", 0.7161, 0, 0.0368]]}}, "values": {"formation_energy_eV_per_atom": -0.254, "energy_above_hull_meV_per_atom": 46, "cohesive_energy_eV_per_atom": 3.21, "band_gap_eV": 0.0, "states_at_fermi_level_per_eV_per_atom": 0.59, "unenhanced_sommerfeld_coefficient_mJ_per_K2_per_mol_of_atoms": 1.39, "density_g_per_cm3": 4.38, "volume_Å3_per_atom": 29.28, "magnetic_order": "none", "dimensions_of_bonding": 3, "is_polar": true, "nearest_neighbours_Å": {"Ag–Al": 2.63, "Al–Al": 2.67, "Ba–Ag": 3.48, "Ba–Al": 3.54}, "neighbours": {"Ba1": "3 Ag (1 at 3.48 and 2 at 4.11 Å), 9 Al at 3.54 to 4.16 Å and 3 Ba (1 at 3.76 and 2 at 4.21 Å)", "Ba2": "9 Al at 3.56 to 4.06 Å, 3 Ag (2 at 3.58 and 1 at 3.77 Å) and 3 Ba (1 at 3.76 and 2 at 4.21 Å)", "Ag": "5 Al (2 at 2.63, 1 at 2.66 and 2 at 3.15 Å) and 6 Ba at 3.48 to 4.11 Å", "Al1": "1 Ag at 2.66 Å, 3 Al (2 at 2.67 and 1 at 2.74 Å) and 5 Ba (2 at 3.54, 2 at 3.56 and 1 at 3.78 Å)", "Al2": "2 Ag at 2.63 Å, 2 Al at 2.74 and 2.75 Å and 5 Ba (2 at 3.58, 2 at 3.60 and 1 at 3.72 Å)", "Al3": "3 Al (2 at 2.67 and 1 at 2.75 Å), 2 Ag at 3.15 Å and 6 Ba at 3.56 to 3.97 Å"}, "lowest_mixture_of_other_formulas": [{"formula": "Ba7Al10", "space_group": "R-3m", "share_of_atoms": 0.637, "formation_energy_eV_per_atom": -0.299, "structure_is_from": "the Materials Project"}, {"formula": "Ba2Ag5Al5", "space_group": "Amm2", "share_of_atoms": 0.3, "formation_energy_eV_per_atom": -0.306, "structure_is_from": "the Materials Project"}, {"formula": "BaAg2", "space_group": "P6/mmm", "share_of_atoms": 0.062, "formation_energy_eV_per_atom": -0.291, "structure_is_from": "the Materials Project"}], "energy_above_that_mixture_meV_per_atom": 46}, "notes_on_the_results": {"notes": ["DFT reaches this structure both by itself and after a learned potential has taken the relaxation's first steps. No distortion of lower symmetry was looked for, except any that an order of spins or orbitals brings, so the crystal may be unstable against one.", "The crystal's relaxation moved far from the starting structure.", "The BaAg₂ in the mixture lies 7 meV per atom below a measured form, which is in space group Imma (COD 2009180).", "No moments survive from a start with parallel spins."]}, "run_times": {"relaxation_and_ground_state": ["The learned potential PET-MAD, first guess at the structure, which DFT may not use (6 atoms): 8 s on 4 vCPUs (AMD EPYC).", "r²SCAN single point, 5 runs (6 atoms): from 6 s (200 k-points, light settings) to 23 s (200 k-points, spin-polarised, light settings) on 4 vCPUs (AMD EPYC), summing to 72 s.", "r²SCAN relaxation, 5 runs (6 atoms): from 9 s (240 k-points, 4 steps) to 56 s (256 k-points, spin-polarised, 12 steps) on 16 vCPUs (AMD EPYC), summing to 2.6 min.", "r²SCAN relaxation (6 atoms, 96 k-points, 2 steps): 9 s on 4 vCPUs (AMD EPYC).", "r²SCAN single point with band energies (6 atoms, 288 k-points, bands at 347 k-points): 12 s on 16 vCPUs (AMD EPYC).", "Together these used 51 vCPU-minutes."]}}